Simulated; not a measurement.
{"formula": "Zn2FeCr3O8", "space_group": "R-3m", "property": "lattice thermal conductivity", "of": {"temperature_K": 600}, "method": {"name": "the phonons' Boltzmann equation with three-phonon, four-phonon and isotope scattering but none by spins, and wave-like tunnelling between branches, on forces from r²SCAN+U", "program": "The DFT code, phono3py 4.13 and FourPhonon 1.3, with our own scripts for the force constants", "known_error": "In our test of r²SCAN near 300 K on 44 crystals that are bonded in three dimensions, it lay typically 13% above single crystals' measured values and 50% above polycrystals', and one in ten was off by a factor of 2. None of those was a metal or a magnet, or held hydrogen."}, "notes": ["The conductivity is a mean over directions, for the perfect lattice as it is at 0 K, whether or not that survives to this temperature.", "The force constants were fitted to the forces in 46 randomly displaced supercells, with Born charges found by perturbation theory with PBEsol+U, on the crystal as relaxed in that, with a U of 2.8 eV on Cr and 3.5 eV on Fe.", "The strongest bonds set the cubic forces' share, which says little of a loosely held atom.", "The carriers' medians are weighted by the heat that each mode carries, and that of the free path needn't be the product of the other two. These medians follow whichever modes still carry the heat, so more scattering can raise them.", "Branches are counted from the lowest at each wavevector.", "The phonons' mesh has 729 wavevectors, and a listed mode's share of the heat is that of all its equivalent wavevectors together. The modes nearest Γ also stand for the longer waves that the mesh misses, so their shares, and those of the lowest frequencies, depend on the mesh.", "Tunnelling between branches is in the conductivity, and is left out of the shares of the heat and of the medians.", "The crystal is taken as perfectly ordered, and any mixing of its elements on one kind of site, as in a solid solution, would usually lower the conductivity, and greatly if their masses differ widely.", "An element's sites are numbered in the order in which the structure lists them.", "The heat capacity and the diffusivity too are the vibrations' alone.", "Wavevectors q are in the reciprocal axes of the conventional cell.", "The remaining notes are on the crystal's structure and ground state.", "In our tests on oxides, the gap in r²SCAN with a U missed measured ones by 0.5 eV on average, and was about as often too wide as too narrow.", "r²SCAN+U can choose the wrong magnetic order, or give one to a crystal that really has none."], "caution": "The crystal's structure or ground state is in some doubt; see the notes after the results.", "structure": {"cell": {"a": 5.903, "c": 14.512}, "sites": [["Zn", "6c", 0, 0, 0.3755], ["Fe", "3a", 0, 0, 0], ["Cr", "9d", 0.5, 0, 0.5], ["O", "6c", 0, 0, 0.239], ["O", "18h", 0.1529, 0.8471, 0.0883]], "relaxed_in": "r²SCAN+U (U = 2.5 eV on Fe and 1 eV on Cr)", "starting_structure": "a calculated one from the Materials Project"}, "values": {"conductivity_W_per_m_K": 14, "conductivity_by_axis_W_per_m_K": {"a": 15, "b": 15, "c": 14}, "isotopically_pure_conductivity_W_per_m_K": 15, "conductivity_in_100_nm_grains_W_per_m_K": 7.7, "conductivity_by_axis_within_one_100_nm_grain_W_per_m_K": {"a": 7.9, "b": 7.9, "c": 7.4}, "frequency_below_which_heat_is_carried_in_100_nm_grains_cm-1": {"50%": 102, "90%": 257}, "percent_of_heat_by_the_lowest_three_branches_in_100_nm_grains": 71, "lattice_thermal_diffusivity_mm2_per_s": 4.0, "isochoric_heat_capacity_MJ_per_m3_K": 3.66, "heat_carriers": {"median_free_path_nm": 94, "median_speed_km_per_s": 3.8, "median_lifetime_ps": 19, "percent_of_heat_capacity_that_carries_half_the_heat": 0.47}, "frequency_below_which_heat_is_carried_cm-1": {"50%": 72, "90%": 217}, "percent_of_heat_by_frequency_cm-1": {"0 to 50": 24, "50 to 100": 45, "100 to 150": 16, "150 to 200": 3, "200 to 250": 6, "250 to 300": 3, "over 300": 3}, "percent_of_heat_by_branch": {"1": 26, "2": 35, "3": 23, "4": 1, "5": 0, "6": 0, "7 to 42": 14}, "modes_that_carry_the_most_heat": [{"branch": 3, "at": "q = (1/9, 0, 0)", "equivalent_wavevectors": 6, "frequency_cm-1": 54, "speed_km_per_s": 7.4, "lifetime_ps": 42, "percent_of_heat": 6.6}, {"branch": 2, "at": "q = (1/9, 0, 0)", "equivalent_wavevectors": 6, "frequency_cm-1": 28, "speed_km_per_s": 3.8, "lifetime_ps": 130, "percent_of_heat": 5.4}, {"branch": 1, "at": "q = (1/9, 0, 0)", "equivalent_wavevectors": 6, "frequency_cm-1": 27, "speed_km_per_s": 3.9, "lifetime_ps": 100, "percent_of_heat": 4.4}, {"branch": 2, "at": "q = (1/9, 0, 1/3)", "equivalent_wavevectors": 6, "frequency_cm-1": 42, "speed_km_per_s": 3.9, "lifetime_ps": 85, "percent_of_heat": 3.5}, {"branch": 2, "at": "q = (0, 1/9, 1/3)", "equivalent_wavevectors": 6, "frequency_cm-1": 43, "speed_km_per_s": 4.1, "lifetime_ps": 74, "percent_of_heat": 3.3}, {"branch": 1, "at": "q = (0, 1/9, 1/3)", "equivalent_wavevectors": 6, "frequency_cm-1": 43, "speed_km_per_s": 3.9, "lifetime_ps": 69, "percent_of_heat": 2.8}, {"branch": 3, "at": "q = (0, 0, 1/3)", "equivalent_wavevectors": 2, "frequency_cm-1": 58, "speed_km_per_s": 7.5, "lifetime_ps": 43, "percent_of_heat": 2.8}, {"branch": 3, "at": "q = (1/9, 0, 1/3)", "equivalent_wavevectors": 6, "frequency_cm-1": 78, "speed_km_per_s": 7.1, "lifetime_ps": 18, "percent_of_heat": 2.5}], "heat_capacity_weighted_anharmonic_linewidth_percent_of_frequency": 1.8, "cubic_forces_at_classical_thermal_displacements_percent_of_harmonic": 21, "four_phonon_percent_of_heat_carrying_phonons_scattering": 9, "tunnelling_percent_of_conductivity": 3}, "ground_state": {"method": "r²SCAN+U", "program": "dft", "energy_above_hull_meV_per_atom": 1, "magnetic_order": "antiferromagnetic"}, "notes_on_the_results": {"notes": ["The forces are those of the antiferromagnetic state that was calculated, at 0 K. Its spins then have less symmetry than the crystal, so the fit averages the force constants over their domains, and misses the harmonic forces by 3.5%. Heat that the spins carry is left out, and so is their scattering of phonons. That scattering would lower the lattice's part, above all where the spins are disordered. In our test at 300 K, MnF₂, MnO and MnTe, and NiO and Fe₂O₃ with a U, came out at 0.7 to 1.4 times their measured conductivities, but Cr₂O₃ at 3.4 times.", "The conductivity would be 10% higher without four-phonon scattering, and unchanged in the relaxation-time approximation.", "Our own correction for the longest sound waves, which phono3py's mesh samples poorly, gives 15% of the conductivity.", "The grains' walls are taken to scatter every phonon. The conductivity in grains includes 0.50 W/(m K) of tunnelling, which was calculated again with the walls' scattering added to the modes' widths. The values by axis within one grain include tunnelling.", "Tunnelling isn't calculated again for the mean values without four-phonon scattering and with one isotope of each element, but is held at 0.50 W/(m K).", "By the fitted force constants, the lowest optical mode at Γ is 169 cm⁻¹, moving the atoms mostly along c, with 54% of its kinetic energy on Zn, 29% on Fe and 11% on O (10% on O2); and the lowest mode of the waves that double the cell, at q = (1/2, 0, 1/2), is 101 cm⁻¹, moving the atoms mostly perpendicular to c, with 28% of its kinetic energy on Fe, 28% on Zn, 22% on O (17% on O2) and 22% on Cr. A mode can be low because its atoms are heavy, so these shares needn't show which atom is held most loosely.", "A separate calculation of its harmonic spectrum, by frozen waves, found no imaginary mode at its own wavevectors.", "The remaining notes are on the crystal's structure and ground state.", "In its magnetic order, a distortion strains the crystal by up to 0.2% and shifts atoms by up to 0.01 Å, which is averaged out in the structure that is given."]}, "run_times": {"this_property": ["Drawing of randomly displaced supercells: 3 s on 4 vCPUs (AMD EPYC).", "r²SCAN+U single point, 50 runs (spin-polarised): from 18 s (84 atoms, 4 k-points) to 1.8 min (140 atoms, 2×2×2 k-mesh) on 16 vCPUs (AMD EPYC), summing to 34 min.", "PBEsol+U single point (28 atoms, 36 k-points, spin-polarised): 33 s on 4 vCPUs (AMD EPYC).", "PBEsol+U single point (28 atoms, 150 k-points, spin-polarised): 28 s on 16 vCPUs (AMD EPYC).", "PBEsol+U relaxation (28 atoms, 36 k-points, spin-polarised, 6 steps): 25 s on 16 vCPUs (AMD EPYC).", "PBEsol+U single point with band energies, 2 runs (28 atoms, 150 k-points, spin-polarised): 34 s (bands at 20 k-points) and 55 s (bands at 96 k-points) on 16 vCPUs (AMD EPYC).", "PBEsol+U DFPT permittivity and Born charges with their ground state (28 atoms, 60 k-points, further k-points of its own for the field's response, spin-polarised): 61 s on 16 vCPUs (AMD EPYC).", "phono3py and FourPhonon, phonon Boltzmann transport with three-phonon scattering and randomly sampled four-phonon processes, after a fit of force constants to given forces (14 atoms, 729 three-phonon q-points): 7.5 min on 16 vCPUs (AMD EPYC).", "Together these used 12 vCPU-hours."]}}